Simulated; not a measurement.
{"formula": "C20H34N4O18U2", "space_group": "P-1", "property": "electric field gradients and quadrupole couplings", "method": {"name": "r²SCAN+rVV10", "program": "dft", "known_error": "In our tests on 74 crystals, 83 quadrupole couplings of various elements lay typically 10% from the measured ones, and within 25% four times in five, though small ones can be far off."}, "notes": ["The gradients are for atoms at rest. Vzz is the tensor's principal value of largest size. A coupling is the size of eQVzz/h, for the isotope's tabulated quadrupole moment Q (Stone, IAEA, INDC(NDS)-0833, 2021). A site's number counts its element's sites in the structure's order. The gradients are calculated with harder PAW data than usual, which can change the gradients at elements other than U by about a tenth.", "Spin–orbit coupling is left out, which can move the gradients at and beside U. In our tests it moved some heavy elements' by next to nothing, and Bi's in Bi₂Se₃ by over half.", "Our tests had no ²H, and no ¹⁴N in a molecule. Where water or a CH₃, NH₃ or NH₄ group turns, a measured coupling is an average, and can be far smaller.", "The remaining notes are on the crystal's structure and ground state.", "The gap in r²SCAN+rVV10 is typically 20 to 30% too narrow, by our tests.", "With spin–orbit coupling a gap in r²SCAN+rVV10 is usually too narrow, so it needn't be nearer the real one than the gap without."], "caution": "Some of these results are doubtful; see the notes after them.", "structure": {"cell": {"a": 8.542, "b": 8.451, "c": 10.515, "alpha": 72.65, "beta": 77.18, "gamma": 81.11}, "sites": [["N", "2i", 0.071, 0.1543, 0.1467], ["N", "2i", 0.2129, 0.0063, 0.7588], ["H", "2i", 0.0245, 0.1177, 0.3583], ["H", "2i", 0.0536, 0.2404, 0.8801], ["H", "2i", 0.0757, 0.6244, 0.8264], ["H", "2i", 0.0697, 0.6405, 0.5015], ["H", "2i", 0.1015, 0.0642, 0.7388], ["H", "2i", 0.1059, 0.7017, 0.9569], ["H", "2i", 0.1508, 0.9408, 0.972], ["H", "2i", 0.1961, 0.3599, 0.0224], ["H", "2i", 0.2009, 0.2111, 0.2768], ["H", "2i", 0.2137, 0.8387, 0.6504], ["H", "2i", 0.2527, 0.2893, 0.8164], ["H", "2i", 0.2308, 0.7117, 0.4921], ["H", "2i", 0.3122, 0.1658, 0.0552], ["H", "2i", 0.3354, 0.7679, 0.7746], ["H", "2i", 0.3522, -0.0143, 0.905], ["H", "2i", 0.4037, 0.165, 0.6789], ["H", "2i", 0.4146, 0.0062, 0.5994], ["U", "2i", 0.3164, 0.5627, 0.2821], ["C", "2i", 0.0809, 0.7396, 0.8539], ["C", "2i", 0.1267, 0.1175, 0.2747], ["C", "2i", 0.1774, 0.2042, 0.8977], ["C", "2i", 0.1952, 0.2263, 0.0321], ["C", "2i", 0.2186, 0.9476, 0.3166], ["C", "2i", 0.2182, 0.8294, 0.755], ["C", "2i", 0.2274, 0.0257, 0.8926], ["C", "2i", 0.2452, 0.2185, 0.5378], ["C", "2i", 0.3326, 0.0962, 0.6435], ["C", "2i", 0.4871, 0.5932, 0.9656], ["O", "2i", 0.0957, 0.2322, 0.5608], ["O", "2i", 0.1293, 0.5285, 0.2513], ["O", "2i", 0.1856, 0.6063, 0.5004], ["O", "2i", 0.2352, 0.8494, 0.2417], ["O", "2i", 0.2678, 0.911, 0.4261], ["O", "2i", 0.3383, 0.2988, 0.435], ["O", "2i", 0.408, 0.6823, 0.0385], ["O", "2i", 0.453, 0.3596, 0.1579], ["O", "2i", 0.4948, 0.4016, 0.6915]], "relaxed_in": "r²SCAN+rVV10", "starting_structure": "a measured one from the Crystallography Open Database"}, "values": {"sites": {"N1": {"Vzz_1e21_V_per_m2": -11.7, "asymmetry": 0.03, "isotope": "14N", "quadrupole_coupling_size_MHz": 5.77, "highest_NQR_line_MHz": 4.38}, "N2": {"Vzz_1e21_V_per_m2": -2.11, "asymmetry": 0.15, "isotope": "14N", "quadrupole_coupling_size_MHz": 1.04, "highest_NQR_line_MHz": 0.823}, "H1": {"Vzz_1e21_V_per_m2": 2.59, "asymmetry": 0.09, "isotope": "2H", "quadrupole_coupling_size_MHz": 0.179, "highest_NQR_line_MHz": 0.138}, "H2": {"Vzz_1e21_V_per_m2": 2.57, "asymmetry": 0.05, "isotope": "2H", "quadrupole_coupling_size_MHz": 0.177, "highest_NQR_line_MHz": 0.135}, "H3": {"Vzz_1e21_V_per_m2": 2.4, "asymmetry": 0.04, "isotope": "2H", "quadrupole_coupling_size_MHz": 0.166, "highest_NQR_line_MHz": 0.126}, "H4": {"Vzz_1e21_V_per_m2": 3.14, "asymmetry": 0.12, "isotope": "2H", "quadrupole_coupling_size_MHz": 0.217, "highest_NQR_line_MHz": 0.169}, "H5": {"Vzz_1e21_V_per_m2": 2.6, "asymmetry": 0.07, "isotope": "2H", "quadrupole_coupling_size_MHz": 0.179, "highest_NQR_line_MHz": 0.138}, "H6": {"Vzz_1e21_V_per_m2": 2.57, "asymmetry": 0.06, "isotope": "2H", "quadrupole_coupling_size_MHz": 0.178, "highest_NQR_line_MHz": 0.136}, "H7": {"Vzz_1e21_V_per_m2": 2.63, "asymmetry": 0.07, "isotope": "2H", "quadrupole_coupling_size_MHz": 0.182, "highest_NQR_line_MHz": 0.14}, "H8": {"Vzz_1e21_V_per_m2": 2.46, "asymmetry": 0.05, "isotope": "2H", "quadrupole_coupling_size_MHz": 0.17, "highest_NQR_line_MHz": 0.13}, "H9": {"Vzz_1e21_V_per_m2": 2.53, "asymmetry": 0.07, "isotope": "2H", "quadrupole_coupling_size_MHz": 0.175, "highest_NQR_line_MHz": 0.134}, "H10": {"Vzz_1e21_V_per_m2": 2.52, "asymmetry": 0.08, "isotope": "2H", "quadrupole_coupling_size_MHz": 0.174, "highest_NQR_line_MHz": 0.134}, "H11": {"Vzz_1e21_V_per_m2": 2.54, "asymmetry": 0.06, "isotope": "2H", "quadrupole_coupling_size_MHz": 0.175, "highest_NQR_line_MHz": 0.134}, "H12": {"Vzz_1e21_V_per_m2": 2.72, "asymmetry": 0.11, "isotope": "2H", "quadrupole_coupling_size_MHz": 0.188, "highest_NQR_line_MHz": 0.146}, "H13": {"Vzz_1e21_V_per_m2": 2.57, "asymmetry": 0.06, "isotope": "2H", "quadrupole_coupling_size_MHz": 0.177, "highest_NQR_line_MHz": 0.136}, "H14": {"Vzz_1e21_V_per_m2": 2.5, "asymmetry": 0.08, "isotope": "2H", "quadrupole_coupling_size_MHz": 0.173, "highest_NQR_line_MHz": 0.133}, "H15": {"Vzz_1e21_V_per_m2": 2.58, "asymmetry": 0.09, "isotope": "2H", "quadrupole_coupling_size_MHz": 0.178, "highest_NQR_line_MHz": 0.138}, "H16": {"Vzz_1e21_V_per_m2": 2.53, "asymmetry": 0.1, "isotope": "2H", "quadrupole_coupling_size_MHz": 0.175, "highest_NQR_line_MHz": 0.135}, "H17": {"Vzz_1e21_V_per_m2": 2.61, "asymmetry": 0.12, "isotope": "2H", "quadrupole_coupling_size_MHz": 0.18, "highest_NQR_line_MHz": 0.14}, "U": {"Vzz_1e21_V_per_m2": 107, "asymmetry": 0.16, "Vzz_axis": "towards a neighbouring O"}, "C1": {"Vzz_1e21_V_per_m2": 2.01, "asymmetry": 0.59}, "C2": {"Vzz_1e21_V_per_m2": 2.12, "asymmetry": 0.46}, "C3": {"Vzz_1e21_V_per_m2": 0.93, "asymmetry": 0.85}, "C4": {"Vzz_1e21_V_per_m2": 2.16, "asymmetry": 0.39}, "C5": {"Vzz_1e21_V_per_m2": 4.95, "asymmetry": 0.36}, "C6": {"Vzz_1e21_V_per_m2": 4.42, "asymmetry": 0.2}, "C7": {"Vzz_1e21_V_per_m2": 4.15, "asymmetry": 0.15}, "C8": {"Vzz_1e21_V_per_m2": 4.68, "asymmetry": 0.18}, "C9": {"Vzz_1e21_V_per_m2": 4.09, "asymmetry": 0.23}, "C10": {"Vzz_1e21_V_per_m2": 4.53, "asymmetry": 0.08}, "O1": {"Vzz_1e21_V_per_m2": -12.3, "asymmetry": 0.38, "isotope": "17O", "quadrupole_coupling_size_MHz": 7.64, "highest_NQR_line_MHz": 2.23}, "O2": {"Vzz_1e21_V_per_m2": -0.45, "asymmetry": 0.91, "isotope": "17O", "quadrupole_coupling_size_MHz": 0.278, "highest_NQR_line_MHz": 0.075}, "O3": {"Vzz_1e21_V_per_m2": -10.9, "asymmetry": 0.89, "isotope": "17O", "quadrupole_coupling_size_MHz": 6.78, "highest_NQR_line_MHz": 1.82}, "O4": {"Vzz_1e21_V_per_m2": -11.1, "asymmetry": 0.84, "isotope": "17O", "quadrupole_coupling_size_MHz": 6.89, "highest_NQR_line_MHz": 1.87}, "O5": {"Vzz_1e21_V_per_m2": -12.8, "asymmetry": 0.41, "isotope": "17O", "quadrupole_coupling_size_MHz": 7.95, "highest_NQR_line_MHz": 2.31}, "O6": {"Vzz_1e21_V_per_m2": -11.2, "asymmetry": 0.93, "isotope": "17O", "quadrupole_coupling_size_MHz": 6.9, "highest_NQR_line_MHz": 1.85}, "O7": {"Vzz_1e21_V_per_m2": -11.6, "asymmetry": 0.51, "isotope": "17O", "quadrupole_coupling_size_MHz": 7.2, "highest_NQR_line_MHz": 2.06}, "O8": {"Vzz_1e21_V_per_m2": -11.4, "asymmetry": 0.53, "isotope": "17O", "quadrupole_coupling_size_MHz": 7.08, "highest_NQR_line_MHz": 2.02}, "O9": {"Vzz_1e21_V_per_m2": -0.61, "asymmetry": 0.6, "isotope": "17O", "quadrupole_coupling_size_MHz": 0.379, "highest_NQR_line_MHz": 0.107}}}, "ground_state": {"method": "r²SCAN+rVV10", "program": "dft", "energy_above_hull_meV_per_atom": 159, "magnetic_order": "none"}, "notes_on_the_results": {"notes": ["Where the asymmetry is near 1, Vzz's sign and axis say little.", "The remaining notes are on the crystal's structure and ground state.", "The ground state's band edges weren't searched for again with spin–orbit coupling, so its gap with that may be too wide."]}, "run_times": {"this_property": ["r²SCAN+rVV10 single point with electric field gradients (78 atoms, 60 k-points, 800 eV cutoff): 3.4 min on 16 vCPUs (AMD EPYC)."]}}